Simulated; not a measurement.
{"formula": "ReB2", "space_group": "P6_3/mmc", "property": "the thermal expansion, the Grüneisen parameter, and the volume and bulk modulus when warm", "method": {"name": "quasi-harmonic phonons, starting from the crystal as relaxed in r²SCAN", "program": "The DFT code; the learned potential PET-OMAD; the learned potential PET-MAD; the learned potential PET-OMat", "settings": {"functional": "r2SCAN", "axes": true}, "run_in": "r²SCAN", "by_quantity": ["bulk modulus: r²SCAN, Reuss's bound at 300 K", "Grüneisen parameter: r²SCAN, quasi-harmonic to first order, at 300 K", "heat capacity: r²SCAN, quasi-harmonic to first order, at constant pressure, with the electrons' part, if any, at 300 K", "linear thermal expansion: r²SCAN, quasi-harmonic to first order, at 300 K; a mean over directions", "mean linear thermal expansion: r²SCAN, quasi-harmonic to first order; a mean over directions"], "in_general": "Phonons at a few wavevectors are calculated with the crystal pulled and pushed, after relaxing it in the chosen functional. Grüneisen's relation gives the expansion, at the volume of 0 K. Further anharmonicity and magnetic disorder are left out. For 50 simple crystals at 300 K, PBEsol and r²SCAN were typically 5–10% off measurement, and one time in ten a quarter off (Adachi, 2009; Corruccini and Gniewek, 1961; others). The DFT code gives the forces and stresses. Our own scripts take the compliance and the phonons by finite differences, and sum over the modes. Learned potentials, on structures that they relaxed, usually guide the choice of wavevectors and swelling.", "caveats": ["Learned potentials only chose its wavevectors and screened its stability.", "This first-order formula was chosen here over the full quasi-harmonic one because it matched measured expansions better, and this crystal may have been among those compared."]}, "values": {"mean_linear_thermal_expansion_at_300_K_by_r²SCAN_in_10⁻⁶/K": 3.8, "mean_linear_thermal_expansion_from_300_to_1000_K_by_r²SCAN_in_10⁻⁶/K": 5.3, "mean_Grüneisen_parameter_at_300_K_by_r²SCAN": 1.37, "thermal_pressure_coefficient_at_300_K_by_r²SCAN_in_MPa/K": 3.9, "Reuss_bulk_modulus_at_300_K_by_r²SCAN_in_GPa": "337.0 (and 346.8 at 0 K without vibrations)", "heat_capacity_at_constant_pressure_at_300_K_by_r²SCAN_in_J/(K·mol_of_atoms)": 15.8, "volume_at_300_K_with_vibrations_by_r²SCAN_in_Å³_per_atom": "9.15 (and 9.07 without them)", "mean_linear_thermal_expansion_at_300_K_in_the_full_quasi-harmonic_approximation_by_r²SCAN_in_10⁻⁶/K": 3.9, "share_of_the_positive_part_of_the_expansion_at_300_K_that_modes_with_a_negative_Grüneisen_parameter_cancel_by_r²SCAN_in_%": 0, "thermal_expansion_along_a_at_300_K_by_r²SCAN_in_10⁻⁶/K": 3.9, "thermal_expansion_along_b_at_300_K_by_r²SCAN_in_10⁻⁶/K": 3.9, "thermal_expansion_along_c_at_300_K_by_r²SCAN_in_10⁻⁶/K": 3.7, "lowest_thermal_expansion_in_any_direction_at_300_K_by_r²SCAN_in_10⁻⁶/K": 3.7, "highest_thermal_expansion_in_any_direction_at_300_K_by_r²SCAN_in_10⁻⁶/K": 3.9}, "structure": {"cell": {"a": 2.903, "c": 7.461}, "sites": [["Re", "2c", "1/3", "2/3", 0.25], ["B", "4f", "1/3", "2/3", 0.5481]], "relaxed_in": "r²SCAN", "starting_structure": "a measured one from the Crystallography Open Database"}, "notes_on_the_results": {"notes": ["Thermal expansion, quasi-harmonic to first order, in the DFT code with r²SCAN. The phonons are frozen waves at 4 special wavevectors, in supercells of up to 24 atoms, with the crystal pulled and pushed by up to 0.8%. As a check, a set that samples the zone more coarsely (2 special wavevectors, in supercells of up to 24 atoms) gives a mean coefficient of 3.9 × 10⁻⁶/K and a mean Grüneisen parameter of 1.38. Along an axis the two sets differ by up to 0.2. Both sets were chosen by the learned potentials PET-OMAD and PET-MAD, which give 4.3 and 4.6 × 10⁻⁶/K for the mean coefficient, on structures that the potentials relaxed and DFT didn't.", "At 300 K the mean linear coefficient is 3.8 × 10⁻⁶/K: 3.9 across c and 3.7 along c. The mean coefficient is 1.2 at 100 K, 2.6 at 200 K, 4.6 at 400 K, 5.1 at 500 K, 5.6 at 700 K, 5.9 at 1000 K and 6.1 at 1300 K, and averages 5.3 from 300 to 1000 K. The modes and the stiffness are kept as at 0 K, so a real crystal's coefficient usually rises further when hot.", "At 300 K the coefficient is the mean Grüneisen parameter, 1.37, times the heat capacity, 2.85 J/(K cm³), over three times the bulk modulus, 339.0 GPa by Reuss's bound, all at the volume that zero-point motion gives at 0 K. The first two multiply to the thermal pressure coefficient, by which the pressure rises at fixed volume: 3.90 MPa/K. The full quasi-harmonic approximation, which lets the crystal soften as it swells and here, as a simplification, takes each frequency as a straight line in the strain, gives 3.9 × 10⁻⁶/K, which is no surer.", "The lowest third of the modes, at 186 cm⁻¹ on average and with 98% of their kinetic energy on Re, have a Grüneisen parameter of 1.42, and add 2.0 × 10⁻⁶/K to the mean coefficient. For the middle third (574 cm⁻¹, 98% on B) those are 1.14 and 0.9, and for the highest (740 cm⁻¹, 100% on B) 1.57 and 0.9. In the coarser set of wavevectors the parameters differ from these by up to 0.02, and the frequencies by up to 2%. No mode at these wavevectors has a negative Grüneisen parameter.", "If the cell were held, the thermal pressure would grow by 3.60 across c and 4.86 along c, in MPa/K. The compliances that turn that into strain, at the volume of 0 K, are S₁₁ + S₁₂ = 1.27, S₁₃ = −0.14 and S₃₃ = 0.98 per TPa.", "Zero-point motion changes the static crystal's volume by +0.67%, and warming to 300 K by a further +0.17%, which makes 9.15 Å³ per atom. That takes the bulk modulus from the static crystal's 346.8 GPa to 337.0. The heat capacity at 300 K is 15.7 J/(K·mol of atoms) at constant volume, and 15.8 at constant pressure. Of each, 0.1 is the electrons'.", "The calculated modes' frequencies follow, in cm⁻¹ at the volume of 0 K, with each one's Grüneisen parameter under an even pressure in brackets. At q = (0, 0, 1/4), which stands for 6.2% of the zone: 2 × 51 (1.10), 98 (1.14), 2 × 137 (1.08), 215 (1.34), 2 × 421 (1.26), 2 × 478 (1.19), 635 (1.60), 656 (1.41), 2 × 691 (1.72), 2 × 726 (1.62), 746 (1.38), 780 (1.34). At q = (1/4, 0, 1/4), which stands for 37.5% of the zone: 134 (1.07), 148 (1.23), 172 (1.21), 189 (1.44), 194 (1.65), 224 (1.31), 466 (1.09), 496 (1.07), 525 (1.16), 560 (1.07), 632 (1.46), 660 (1.37), 710 (1.71), 712 (1.63), 733 (1.63), 736 (1.47), 754 (1.43), 771 (1.49). At q = (1/2, 0, 1/4), which stands for 18.8% of the zone: 156 (1.09), 181 (1.38), 189 (1.61), 192 (1.93), 211 (1.67), 227 (1.38), 502 (0.96), 512 (0.98), 605 (1.05), 626 (1.28), 641 (1.13), 659 (1.26), 721 (1.63), 728 (1.71), 739 (1.64), 745 (1.44), 753 (1.49), 787 (1.49). At q = (1/4, 1/4, 1/4), which stands for 37.5% of the zone: 183 (1.51), 192 (1.38), 197 (1.75), 207 (1.64), 216 (1.52), 228 (1.34), 543 (0.89), 544 (0.90), 583 (1.16), 611 (1.12), 628 (1.25), 649 (1.23), 721 (1.61), 731 (1.56), 736 (1.53), 741 (1.69), 763 (1.60), 766 (1.49). Here q is in the reciprocal axes of the conventional cell.", "In DFT the crystal is stable at the wavevectors that were calculated, near the volume that zero-point motion gives it, and hasn't been tested elsewhere. The electrons are smeared by 0.25 eV, which can hide an instability that comes from states near the Fermi level. The crystal is stable throughout the zone in the learned potentials PET-OMAD, PET-MAD and PET-OMat, on structures that the potentials relaxed and DFT didn't. In a metal the axes are much less sure than their mean. Left out are defects, melting and other changes of phase, and any anharmonicity beyond the modes' shift with strain."]}, "run_times": {"this_calculation": ["The learned potential PET-OMAD, relaxation, and quasi-harmonic phonons in supercells (6-atom unit cell): 58 s on 4 vCPUs (AMD EPYC).", "The learned potential PET-MAD, relaxation, and quasi-harmonic phonons in supercells (6-atom unit cell): 1.7 min on 4 vCPUs (AMD EPYC).", "The learned potential PET-OMat, relaxation, and quasi-harmonic phonons in supercells (6-atom unit cell): 64 s on 4 vCPUs (AMD EPYC).", "r²SCAN single point, 12 runs (6 atoms, 2,023 k-points): 3 to 4 s each on 4 vCPUs (AMD EPYC), summing to 43 s.", "r²SCAN single point, 88 runs (24 atoms): from 9 s to 30 s (both of those: 144 k-points) on 16 vCPUs, summing to 26 min.", "Together these used 7.1 vCPU-hours."]}}